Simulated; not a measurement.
{"formula": "GaAlO3", "space_group": "C2/m", "property": "point defect", "of": {"defect": "F on O's site", "site": ["O", "4i", 0.1651, 0, 0.6174]}, "method": {"name": "r²SCAN supercell at one k-point, searched from several starting structures in PBEsol, corrected for its size, and set against HSE06's band edges, with the energies of the states that are stable or nearly so from a larger supercell of 190 atoms", "program": "VASP 6.6.1, with our DFT code for the band edges and the permittivity, and pydefect 0.10.1 for the correction", "known_error": "Twenty donors' levels were 0.15 eV from measured ones on average, but the seven deeper than 0.1 eV were 0.4 off and the worst 1.4; formation energies were 0.5 eV off for Schottky and Frenkel pairs, nearly all in halides, and a like calculation of neutral oxygen vacancies was 0.8 eV off; those tests had no larger supercell."}, "notes": ["Only the nearest neighbours are listed, so longer bonds may be left out. An element's sites are numbered in the order in which the structure lists them. HSE06 often makes so wide a gap too narrow, by a few tenths of an eV or, in the widest, by over 2 eV, so levels may lie further from one edge or both than is given, and one just inside the true gap may be missed. The edges' error also passes into the formation energies of charged states, and of those with a shallow or localised carrier.", "The remaining notes are on the crystal's structure and ground state.", "The gap in r²SCAN is typically 20 to 30% too narrow, by our tests."], "caution": "Some of these results are doubtful; see the notes after them.", "structure": {"cell": {"a": 12.003, "b": 2.954, "c": 5.724, "beta": 104.26}, "sites": [["Ga", "4i", 0.0915, 0, 0.2969], ["Al", "4i", 0.3399, 0, 0.1816], ["O", "4i", 0.1651, 0, 0.6174], ["O", "4i", 0.1751, 0, 0.0611], ["O", "4i", 0.4988, 0, 0.2409]], "relaxed_in": "r²SCAN", "starting_structure": "an ordered model of a disordered alloy, made by putting other elements into a structure from the Materials Project or the Crystallography Open Database and relaxing it with the learned potential PET-OMat"}, "values": {"host_band_gap_eV": 5.14, "stable_charges": [1, 0], "further_charges_may_be_stable": true, "transition_levels": [{"charges": "+1/0", "above_valence_band_eV": null, "below_conduction_band_eV": null}], "formation_energy_with_fermi_level_at_valence_band_top_eV": {"+1": -2.51, "0": null, "-1": 7.66}, "formation_energy_with_fermi_level_in_mid_gap_eV": 0.06, "growth_for_these_energies": {"favours_the_defect": "most", "chemical_potentials_from_elements_at_0_K_eV": {"F": -4.08, "O": -3.36}, "in_equilibrium_with": ["solid Al₂O₃ from the Materials Project", "solid Ga₂O₃ from the Materials Project", "solid AlF₃ from the Materials Project", "solid GaO from our own calculations"]}, "unpaired_electrons": {"+1": 0, "0": 1}}, "ground_state": {"method": "r²SCAN", "program": "our DFT code", "energy_above_hull_meV_per_atom": 2, "magnetic_order": "none"}, "notes_on_the_results": {"notes": ["Charges from +1 to −1 were calculated, in a supercell of 100 atoms whose images lie 10.3 Å apart. There, at one mean-value k-point, away from Γ, VASP relaxed 35 defect structures with PBEsol, and then, with r²SCAN, the best at each charge that the defect held. A relaxation stops, often at its first step in the second functional, once it is predicted to gain under 4 meV more in the first or 8 meV in the second, and that gain is counted. One that runs out of steps may have up to 50 meV left. The size correction (after Kumagai and Oba) uses a static permittivity of 8.4 to 11.1 by axis. Each of three sites of O had its own search through the charges. The numbers here are for the site O1, on which the defect costs least in r²SCAN, to within 0.05 eV, at a charge of 0.", "Aligned by the mean electrostatic potential, HSE06's valence-band top lies 0.88 eV below r²SCAN's, and its conduction-band bottom 0.28 eV above r²SCAN's, whose gap is 3.97 eV with the supercell's settings. Unless it is said below, a deep level stays put while those edges move, so its depth changes by that edge's shift.", "With r²SCAN, VASP also relaxed the states that are stable or nearly so in a larger supercell, of 190 atoms whose images lie 13.1 Å apart, and corrected them likewise. That changed their energies by −0.01 eV at +1 and +0.01 eV at 0 with the electron trapped. The results include those changes, while the structures, the relaxation that follows a capture and any other state's energy are the first cell's. Counting from the valence-band top, the first cell alone gave (+1/0) at 4.39 eV. Not all of that is settled.", "It isn't known whether the defect can turn negative.", "At a charge of +1, it has 1 Ga at 1.97 Å and 2 Al at 2.07 Å, where O had 1 Ga at 1.83 Å and 2 Al at 1.88 Å. At a charge of 0 the defect has the localised electron. 46% of its orbital is on one Ga, with 30% in all on three O and 8% on one F nearby. The Ga's 3 bonds to O, of 1.80 Å, lengthen by 0.09 Å, and its bond to F, of 1.97 Å, lengthens by 0.25 Å.", "At a charge of −1 it or the atoms near it can rearrange, but the best such structure that was found misses being stable by 0.63 eV where it comes nearest: it has 2 Al at 1.82 to 1.94 Å, where O had 1 Ga at 1.83 Å and 2 Al at 1.88 Å (of which 1 Ga is now 2.33 Å away), and lies 0.3 Å off the site, and one O atom has moved 0.8 Å away from the defect's site.", "These energies put the crystal 2 meV per atom above its competing phases of other formulas, which is within the functional's error, so it is taken as level with them, which narrows the chemical potentials' range or fixes them.", "The following capture's numbers are only for information, and aren't settled, since the energy of one of its two charges isn't. At a charge of 0 the defect can capture a hole from the valence-band top, which frees 4.40 eV. The atoms then move, by 2.5 amu^½ Å in mass-weighted distance, and give 1.61 eV to phonons, so the emission peaks at 2.80 eV. Of that relaxation, 0.39 eV is the correction for the cell's size, mostly for the ions' polarisation beyond it. The motion and its forces are only those within the cell. By the forces that set off that motion, the phonons' mean energy is 67 meV, and so the Huang–Rhys factor is 24. That makes the band 0.77 eV wide at half its height in the cold, and 0.83 eV at 300 K. The two states' parabolas cross 1.2 eV up, which is the classical barrier to capture without light. Any error in HSE06's gap passes into these energies.", "At a charge of −1 the extra electrons spread widely from each of the search's usual starting structures that settled in PBEsol, whose conduction band lies too low. So four distorted starting structures were relaxed again at a k-point where that band lies 0.81 eV higher. The lowest structure that kept those electrons localised was relaxed in r²SCAN at the usual k-point, and kept them there too.", "The levels on the other sites are only for information, and are from r²SCAN's energies in the first supercell, counted from HSE06's valence-band top. On O2 it costs 0.31 eV more in mid-gap, and has (+1/0) at 4.59 eV. On O3 it costs 0.38 eV more in mid-gap, and has (+1/−1) unsettled at 4.36 eV. So a lower state on another site may have been missed.", "At a charge of 0 the electron is loosely trapped. In our tests such ones came out up to 1.1 eV deeper than in HSE06, so that charge's energy and levels aren't settled.", "These numbers aren't settled, and are only for information. With the Fermi level at the valence-band top, the formation energy came out at 1.89 eV at a charge of 0. A localised carrier's energy is from an orbital of the distorted cell without it, and moves with its band edge from r²SCAN to HSE06. Counted from the valence-band top, the runs put the level (+1/0) at 4.41 eV.", "F₂ and O₂ are taken as no richer than at 1000 K and 1 bar, and all else is at 0 K. With the Fermi level less than 2.51 eV above the valence-band top its energy is below zero, so it would form until it had pushed the Fermi level back."]}, "run_times": {"this_property": ["Our DFT code, r²SCAN single point (10 atoms, 96 k-points): 6 s on 4 vCPUs (AMD EPYC).", "Our DFT code, HSE06 single point with band energies (10 atoms, 80 k-points, bands at 3 k-points): 32 s on 16 vCPUs (AMD EPYC).", "Our DFT code, r²SCAN single point with band energies (10 atoms, 200 k-points, bands at 4 k-points): 9 s on 4 vCPUs (AMD EPYC).", "Our DFT code, r²SCAN DFPT Γ-point phonons, permittivity and Born charges with their ground state (10 atoms, 96 k-points, further k-points of its own for the field's response): 14 s on 16 vCPUs (AMD EPYC).", "pydefect, finite-size charge corrections, 45 runs: 2 to 4 s each on 4 vCPUs, summing to 1.9 min.", "Its runs, timed or not, include those on the perfect crystal, and any on an element, but not those behind its hull of competing phases."]}}